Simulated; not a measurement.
{"formula": "GeO2", "space_group": "P4_2/mnm", "property": "a first look at the mean thermal expansion and, from orthorhombic up, each axis's", "method": {"name": "quasi-harmonic phonons in a learned potential, starting from the crystal as relaxed in r²SCAN", "program": "the learned potential PET-OMat", "settings": {"potential": "PET-OMat"}, "run_in": "PET-OMat", "by_quantity": ["bulk modulus: PET-OMat, Reuss's bound at 300 K, on a structure that the potential relaxed and DFT didn't", "Grüneisen parameter: PET-OMat, quasi-harmonic to first order, on a structure that the potential relaxed and DFT didn't, at 300 K", "heat capacity: PET-OMat, quasi-harmonic to first order, at constant pressure, on a structure that the potential relaxed and DFT didn't, at 300 K", "linear thermal expansion: PET-OMat, quasi-harmonic to first order, on a structure that the potential relaxed and DFT didn't, at 300 K; a mean over directions", "mean linear thermal expansion: PET-OMat, quasi-harmonic to first order, on a structure that the potential relaxed and DFT didn't; a mean over directions"], "in_general": "The potential, not DFT, relaxes the crystal, whose phonons are calculated with it pulled and pushed. Grüneisen's relation gives the expansion, at the volume of 0 K. A potential's phonons can change erratically with strain. Which axis expands most is often wrong. The potential gives the forces and stresses. Our own scripts relax the crystal and take its compliance and force constants by finite differences, phonopy interpolates those, and the scripts sum over the modes.", "caveats": ["This first-order formula was chosen here over the full quasi-harmonic one because it matched measured expansions better, and this crystal may have been among those compared."]}, "caution": "Some of these results are doubtful; see the notes after them.", "structure": {"cell": {"a": 4.411, "c": 2.87}, "sites": [["Ge", "2a", 0, 0, 0], ["O", "4f", 0.306, 0.306, 0]], "relaxed_in": "r²SCAN", "starting_structure": "a measured one from the Crystallography Open Database"}, "values": {"mean_linear_thermal_expansion_at_300_K_by_a_learned_potential_in_10⁻⁶/K": 7.6, "mean_linear_thermal_expansion_from_300_to_1000_K_by_a_learned_potential_in_10⁻⁶/K": 9.5, "mean_Grüneisen_parameter_at_300_K_by_a_learned_potential": 1.36, "thermal_pressure_coefficient_at_300_K_by_a_learned_potential_in_MPa/K": 4.09, "Reuss_bulk_modulus_at_300_K_by_a_learned_potential_in_GPa": "174.0 (and 190.4 at 0 K without vibrations)", "heat_capacity_at_constant_pressure_at_300_K_by_a_learned_potential_in_J/(K·mol_of_atoms)": 18.0, "thermal_expansion_along_a_at_300_K_by_a_learned_potential_in_10⁻⁶/K": 10.5, "thermal_expansion_along_b_at_300_K_by_a_learned_potential_in_10⁻⁶/K": 10.5, "thermal_expansion_along_c_at_300_K_by_a_learned_potential_in_10⁻⁶/K": 1.9}, "notes_on_the_results": {"notes": ["Thermal expansion, quasi-harmonic to first order, in the learned potential PET-OMat, which learned PBE. The potential itself relaxed the crystal, to 9.76 Å³ per atom, and every value here is for that structure, which DFT didn't relax. The phonons are on a dense mesh, with the crystal pulled and pushed a little. The axes are those of its cell in P4_2/mnm, with a = 4.49 and c = 2.90 Å. The values along them are very unsure: the length of our pulls alone can part two equivalent directions by 10 × 10⁻⁶/K, as it did when hcp Zr was treated as orthorhombic. It leaves out electrons, spins, defects, melting and other changes of phase, and any anharmonicity beyond the modes' shift with strain.", "At 300 K the mean linear coefficient is 7.6 × 10⁻⁶/K: 10.5 across c and 1.9 along c. The mean coefficient is 2.6 at 100 K, 5.7 at 200 K, 8.7 at 400 K, 9.3 at 500 K, 9.9 at 700 K, 10.2 at 1000 K and 10.4 at 1300 K, and averages 9.5 from 300 to 1000 K. The modes and the stiffness are kept as at 0 K, so a real crystal's coefficient usually rises further when hot.", "At 300 K the coefficient is the mean Grüneisen parameter, 1.36, times the heat capacity, 3.01 J/(K cm³), over three times the bulk modulus, 179.1 GPa by Reuss's bound, all at the volume that zero-point motion gives at 0 K. The first two multiply to the thermal pressure coefficient, by which the pressure rises at fixed volume: 4.09 MPa/K.", "The lowest third of the modes, at 203 cm⁻¹ on average and with 66% of their kinetic energy on Ge, have a Grüneisen parameter of 1.47, and add 3.5 × 10⁻⁶/K to the mean coefficient. For the middle third (389 cm⁻¹, 72% on O) those are 1.26 and 2.5, and for the highest (647 cm⁻¹, 94% on O) 1.28 and 1.6.", "If the cell were held, the thermal pressure would grow by 4.12 across c and 3.87 along c, in MPa/K. The compliances that turn that into strain, at the volume of 0 K, are S₁₁ + S₁₂ = 3.52, S₁₃ = −1.04 and S₃₃ = 2.71 per TPa.", "Zero-point motion changes the static crystal's volume by +0.91%, and warming to 300 K by a further +0.36%. That takes the bulk modulus from the static crystal's 190.4 GPa to 174.0. The heat capacity at 300 K is 17.9 J/(K·mol of atoms) at constant volume, and 18.0 at constant pressure."], "on_the_method": {"caveats": ["The phonons are on a dense mesh, with the crystal pulled and pushed a little. The axes are those of its cell in P4_2/mnm, with a = 4.49 and c = 2.90 Å. The values along them are very unsure: the length of our pulls alone can part two equivalent directions by 10 × 10⁻⁶/K, as it did when hcp Zr was treated as orthorhombic. It leaves out electrons, spins, defects, melting and other changes of phase, and any anharmonicity beyond the modes' shift with strain."]}}, "run_times": {"this_calculation": ["The learned potential PET-OMat, relaxation (6 atoms): 12 s on 4 vCPUs (AMD EPYC).", "The learned potential PET-OMat, relaxation, and quasi-harmonic phonons in supercells (6-atom unit cell): 79 s on 4 vCPUs (AMD EPYC).", "Together these used 6.1 vCPU-minutes."]}}